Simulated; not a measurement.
{"formula": "Ca2LaInTe4", "space_group": "P2/m", "property": "plasma frequency and Fermi velocity", "method": {"name": "r²SCAN+rVV10", "program": "The DFT code and BoltzTraP2 26.3.1", "known_error": "In our tests on 28 metals, its plasma frequencies missed the measured ones by 13% in the median and were mostly too high, most of all in the magnets Fe and FeSn, at 1.7 and 2.6 times the measured."}, "notes": ["BoltzTraP2 interpolated the bands from 562 irreducible k-points. The sums over the Fermi surface are at 300 K, without spin–orbit coupling. The plasma frequency is Drude's, unscreened. All electrons are taken to have one mean free path λ, which isn't calculated. Correlations that make electrons heavier are left out."], "caution": "Some of these results are doubtful; see the notes after them.", "values": {"plasma_frequency_eV": 0.25, "rms_fermi_velocity_1e5_m_per_s": 1.75, "resistivity_times_mean_free_path_1e-16_ohm_m2": null, "lowest_plasma_frequency_eV": 0.11, "highest_plasma_frequency_eV": 0.31, "resistivity_times_mean_free_path_along_best_axis_1e-16_ohm_m2": 996, "resistivity_times_mean_free_path_along_worst_axis_1e-16_ohm_m2": null}, "structure": {"cell": {"a": 7.801, "b": 4.573, "c": 8.038, "beta": 108.82}, "sites": [["Ca", "1a", 0, 0, 0], ["Ca", "1f", 0, 0.5, 0.5], ["La", "1e", 0.5, 0.5, 0], ["In", "1g", 0.5, 0, 0.5], ["Te", "2m", 0.2448, 0, 0.7522], ["Te", "2n", 0.2397, 0.5, 0.2377]], "relaxed_in": "r²SCAN+rVV10", "starting_structure": "a calculated one from the Alexandria database"}, "ground_state": {"method": "r²SCAN+rVV10", "program": "dft", "energy_above_hull_meV_per_atom": 100, "magnetic_order": "none"}, "notes_on_the_results": {"notes": ["The plasma frequency is 0.31 eV at 8° from [101], 0.27 along b and 0.11 at 10° from [10−1], with a root mean square of 0.25. On their own k-mesh, these sums have 0.026 states per eV and atom at the Fermi level.", "The resistivity times λ is 996 × 10⁻¹⁶ Ω m² at 8° from [101], 1300 along b and 6000 at 10° from [10−1], with a harmonic mean of 1500. A product of over 999 isn't given as a value, since it is only rough, and the k-mesh's noise can make it far too low.", "A plasma frequency under 0.2 eV may be mostly the k-mesh's noise.", "In this method it has few carriers, whose number rests on a slight overlap of the bands, so these figures are only rough.", "The remaining notes are on the crystal's structure and ground state.", "The ground state's bands, in r²SCAN+rVV10, touch or overlap only slightly, and that functional can close a real gap."]}, "run_times": {"this_property": ["r²SCAN+rVV10 single point with band energies, 5 runs (8 atoms, 168 k-points): from 11 s (bands at 216 k-points) to 26 s (bands at 562 k-points) on 16 vCPUs (AMD EPYC), summing to 82 s.", "BoltzTraP2, band interpolation and Boltzmann transport, 3 runs (8 atoms, 3 bands): from 3 s (78 irreducible k-points) to 3 s (562 irreducible k-points) on 4 vCPUs (AMD EPYC), summing to 9 s.", "Together these used 22 vCPU-minutes."]}}